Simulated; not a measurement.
{"formula": "Ti2IrPt", "space_group": "Cmmm", "property": "plasma frequency and Fermi velocity", "method": {"name": "r²SCAN", "program": "The DFT code and BoltzTraP2 26.3.1", "known_error": "In our tests on 28 metals, its plasma frequencies missed the measured ones by 13% in the median and were mostly too high, most of all in the magnets Fe and FeSn, at 1.7 and 2.6 times the measured."}, "notes": ["BoltzTraP2 interpolated the bands from 13949 irreducible k-points. The sums over the Fermi surface are at 300 K, without spin–orbit coupling. The plasma frequency is Drude's, unscreened. All electrons are taken to have one mean free path λ, which isn't calculated. Correlations that make electrons heavier are left out.", "These are the figures of the magnetic order that is given, and can change much with that order."], "caution": "The crystal's structure or ground state is in some doubt; see the notes after the results.", "values": {"plasma_frequency_eV": 5.14, "rms_fermi_velocity_1e5_m_per_s": 4.71, "resistivity_times_mean_free_path_1e-16_ohm_m2": 9.4, "lowest_plasma_frequency_eV": 5.01, "highest_plasma_frequency_eV": 5.29, "resistivity_times_mean_free_path_along_best_axis_1e-16_ohm_m2": 8.63, "resistivity_times_mean_free_path_along_worst_axis_1e-16_ohm_m2": 10.5}, "structure": {"cell": {"a": 5.719, "b": 7.376, "c": 2.867}, "sites": [["Ti", "4e", 0.25, 0.25, 0], ["Ir", "2c", 0.5, 0, 0.5], ["Pt", "2d", 0, 0, 0.5]], "relaxed_in": "r²SCAN", "starting_structure": "a calculated one from the Alexandria database"}, "ground_state": {"method": "r²SCAN", "program": "dft", "energy_above_hull_meV_per_atom": 40, "magnetic_order": "antiferromagnetic"}, "notes_on_the_results": {"notes": ["The plasma frequency is 5.29 eV along c, 5.12 along a and 5.01 along b, with a root mean square of 5.14. On their own k-mesh, these sums have 0.69 states per eV and atom at the Fermi level.", "The resistivity times λ is 8.63 × 10⁻¹⁶ Ω m² along c, 9.30 along a and 10.5 along b, with a harmonic mean of 9.40.", "The remaining notes are on the crystal's structure and ground state.", "DFT often gives a metal weak moments that the real one lacks, so this one's may not be real."]}, "run_times": {"this_property": ["r²SCAN single point with band energies, 43 runs (8 atoms, 1,764 k-points, spin-polarised): from 26 s (bands at 488 k-points) to 1.9 min (bands at 642 k-points) on 16 vCPUs, summing to 38 min.", "BoltzTraP2, band interpolation and Boltzmann transport, 4 runs (8 atoms, 20 bands): from 6 s (120 irreducible k-points) to 29 s (1,953 irreducible k-points) on 4 vCPUs (AMD EPYC), summing to 56 s.", "BoltzTraP2, band interpolation and Boltzmann transport, 2 runs (8 atoms, 20 bands): 94 s (5,136 irreducible k-points) and 14 min (13,949 irreducible k-points) on 32 vCPUs (Intel Xeon).", "Together these used 18 vCPU-hours."]}}